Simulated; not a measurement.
{"formula": "Fe3Ga", "space_group": "Fm-3m", "property": "the elastic constants, and the bulk, shear and Young's moduli", "method": {"name": "small strains, starting from the crystal as relaxed in r²SCAN", "program": "VASP 6.6.1", "run_in": "r²SCAN", "as_run": ["VASP strained the relaxed crystal, in r²SCAN."], "in_general": "The cell is strained slightly along each independent direction, its atoms are relaxed, and the elastic constants are read from the stresses, in the ground state's own method and magnetic order. The moduli are Hill's means for a dense polycrystal at 0 K. They say how a perfect crystal gives at first, and nothing of when it yields or breaks. Our DFT code, VASP or ABINIT gives the forces and stresses, and our own scripts fit the constants to them. Outside our DFT code they also relax the atoms, and they correct VASP's stress for its cutoff.", "caveats": ["Fe–Ga crystals of this composition are usually body-centred cubic, and only partly ordered. This is their fully ordered form, in Fm-3m, with the same cubic axes."]}, "notes": ["VASP strained the relaxed crystal, in r²SCAN."], "caution": "Some of these results are doubtful; see the notes after them.", "values": {"bulk_modulus_in_GPa": null, "shear_modulus_in_GPa": null, "Young's_modulus_in_GPa": null}, "structure": {"cell": {"a": 5.789}, "sites": [["Fe", "4a", 0, 0, 0], ["Fe", "8c", 0.25, 0.25, 0.25], ["Ga", "4b", 0.5, 0.5, 0.5]], "relaxed_in": "r²SCAN", "starting_structure": "a calculated one from the Materials Project"}, "notes_on_the_results": {"notes": ["Stiffness: no reliable result. A strained cell lies 1.9 meV per atom lower than it would if its stress were linear in the strain, so the stresses give no reliable elastic constants. That can happen where a strain lets an open shell's orbitals or spins settle into another state, or where the crystal is near an instability.", "A linear fit to the stresses all the same gives, in GPa, C₁₁ = 40.9, C₁₂ = 216, C₄₄ = 73.0 (atoms relaxed under strains of about 2%). By those the crystal would be mechanically unstable. These numbers may be far off, and don't count as results."]}, "run_times": {"this_calculation": ["The learned potential PET-OMat, finite-difference Hessian to precondition DFT's relaxation, 3 runs (4 atoms): 1 to 9 s each on 4 vCPUs (AMD EPYC), summing to 18 s.", "VASP, r²SCAN relaxation in a fixed cell for the elastic constants, 2 runs (4 atoms, 18×18×18 k-mesh, spin-polarised): 28 min (2 steps) and 42 min (3 steps) on 32 vCPUs.", "VASP, r²SCAN relaxation in a fixed cell for the elastic constants (4 atoms, 18×18×18 k-mesh, spin-polarised, 1 step): 4.1 min on 16 vCPUs (AMD EPYC).", "Together these used 39 vCPU-hours."]}}